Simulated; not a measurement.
{"material": "amorphous Hf₇₉Zr₁₅Ba₆ oxide", "nominal_atomic_percent": {"Ba": 2.04, "Hf": 26.87, "O": 65.99, "Zr": 5.1}, "how_its_cells_were_made": "The learned potential PET-MAD-S 1.6 cooled 6 melts of about 100 atoms (starting temperature 4200 to 4500 K) at 93 to 99 K/ps, with its pressure corrected to DFT's, to 45% of their starting temperature, and then to 300 K in a few ps. VASP, in r²SCAN+rVV10 without spin, then relaxed each glass's atoms and volume at 0 K. Springs kept the hot anions from pairing. So fast a quench leaves more disorder than a real glass has, and the composition may really crystallise or unmix.", "cell": "Number 2 of 6. One cell's values scatter about the glass's.", "atoms_in_the_cell": {"Ba": 2, "Hf": 27, "O": 66, "Zr": 5}, "structure": {"method": "A learned potential's quench, last relaxed in r²SCAN+rVV10 by our DFT code.", "cubic_cell_side_angstrom": 10.843, "positions_angstrom": {"Ba": [[1.17, 10.57, 10.55], [6.47, 10.23, 5.52]], "Hf": [[4.83, 8.69, 8.99], [6.64, 6.04, 3.83], [0.85, 4.3, 8.8], [1.72, 7.29, 7.64], [8.08, 5.36, 9.5], [6.23, 4.12, 1.17], [6.44, 6.62, 7.03], [2.05, 5.93, 4.85], [5.07, 0.64, 1.32], [3.56, 7.64, 1.75], [0.66, 6.79, 10.83], [2.66, 0.04, 4.14], [9.44, 4.36, 5.09], [8.91, 10.04, 2.27], [9.19, 5.59, 1.79], [9.39, 8.56, 8.33], [2.4, 3.48, 0.67], [2.87, 10.48, 7.16], [4.15, 1.9, 9.24], [7.27, 0.42, 9.3], [4.19, 5.52, 9.92], [9.91, 2.72, 0.32], [9.41, 7.55, 5.34], [9.65, 2.26, 7.95], [4.28, 3.1, 3.84], [2.6, 3.23, 6.64], [8.22, 2.18, 3.14]], "O": [[0.59, 4.41, 4.53], [8.35, 0.35, 3.98], [4.53, 3.65, 0.14], [9.66, 4.34, 8.81], [2.46, 2.09, 4.94], [8.22, 8.24, 1.77], [4.43, 9.61, 1.19], [3.26, 1.46, 0.18], [9.81, 3.66, 2.39], [10.11, 0.61, 7.08], [0.26, 2.3, 9.56], [7.72, 3.93, 4.03], [5.84, 1.38, 10.38], [2.75, 3.68, 9.33], [0.23, 8.2, 9.43], [0.07, 6.6, 1.94], [1.88, 6.13, 9.32], [6.88, 4.8, 7.96], [8.52, 3.17, 6.52], [8.94, 10.14, 9.37], [5.99, 5.21, 5.61], [5.68, 2.29, 5.02], [7.14, 7.51, 5.2], [2.57, 9.22, 3.1], [9.11, 1.23, 1.53], [3.99, 10.53, 5.6], [6.39, 2.27, 2.11], [7.18, 5.8, 1.85], [2.73, 7.42, 5.98], [6.81, 10.4, 1.77], [2.76, 8.89, 8.43], [0.76, 0.59, 3.58], [2.54, 6.67, 3.13], [1.84, 8.18, 0.83], [9.41, 6.41, 10.72], [4.01, 1.12, 2.99], [7.94, 7.16, 8.48], [6.94, 1.29, 7.58], [0.56, 4.51, 0.09], [9.02, 5.82, 6.3], [5.43, 7.52, 2.72], [8.85, 6.13, 3.77], [5.23, 4.61, 2.89], [2.6, 3.52, 2.64], [8.58, 1.91, 9.7], [0.86, 2.21, 1.31], [2.57, 1.45, 7.86], [0.57, 3.09, 7.15], [2.99, 5.65, 0.72], [6.19, 5.4, 10.36], [4.65, 7.45, 10.73], [5.91, 8.61, 7.38], [8.27, 4.05, 0.43], [10.74, 7.65, 7.0], [1.36, 10.3, 5.8], [1.78, 5.21, 7.04], [3.45, 4.39, 5.17], [4.57, 3.12, 7.58], [9.91, 2.22, 4.55], [0.4, 7.14, 4.55], [4.66, 6.61, 8.25], [6.43, 9.4, 10.04], [8.93, 9.27, 6.42], [9.89, 9.18, 3.93], [4.48, 10.76, 8.61], [10.65, 9.58, 1.52]], "Zr": [[0.78, 2.66, 3.35], [6.44, 3.25, 6.61], [10.24, 0.1, 5.21], [6.38, 8.5, 1.1], [0.75, 8.28, 2.86]]}}, "density": {"method": "The volume that VASP's r²SCAN+rVV10 gave after the learned potential's quench.", "known_error": "It was 4% from the measured density (root mean square) in 45 oxide glasses and dense films.", "g_per_cm3": 8.61}, "thermal_conductivity": {"method": "Calculated by the harmonic theory of Allen and Feldman, in r²SCAN+rVV10 without spin, by our plane-wave PAW DFT code. That relaxed the cell's atoms again at its volume, to 0.003 eV/Å, and found its force constants by perturbation theory, at 500 eV and Γ. They were interpolated to 4×4×4 wavevectors, with the long-ranged forces of the Born charges. A mode's diffusivity sums its couplings to the others by the heat flux, and we gave that sum's delta function a Gaussian's standard deviation of 1.1 meV, which is four spacings of the lower half of the modes. The modes have Bose–Einstein statistics, and the structure is frozen at every temperature. Anharmonicity, the long free paths of sound waves, any electrons' heat and a film's interfaces are left out.", "known_error": "It usually reads low, and it failed its check on films. For about 55 bulk oxide glasses at room temperature, it gave a median 0.8 of the measured value, and 0.65 to 1.1 for eight in ten. About a quarter of those were measured as diffusivities, which we multiplied by our own heat capacities. For 19 oxide and nitride films the median was 0.8 too, but that range was 0.5 to 1.6, and it predicted the changes between one laboratory's films no better than assuming none. In–Zn and In–Ga–Zn oxides read 0.45 to 0.75, and no oxide of Hf or Zr could be checked. Other temperatures are nearly unchecked, and the cold values can be much lower still, as Si₃N₄'s was at 100 K.", "at_300_k_w_per_m_k": 0.796, "along_x_y_and_z_at_300_k_w_per_m_k": [0.798, 0.773, 0.816], "by_temperature_w_per_m_k": {"100 K": 0.395, "150 K": 0.543, "200 K": 0.656, "250 K": 0.737, "300 K": 0.796, "400 K": 0.868, "500 K": 0.908, "600 K": 0.932}}, "dielectric_response": {"method": "Perturbation theory in r²SCAN+rVV10 by our DFT code, on a shifted 2×2×2 mesh, with the ions' part from the harmonic modes at Γ. One soft mode can dominate that part in a cell.", "known_error": "These weren't themselves checked against measurements. In 356 oxide cells both constants were a median 2% above those of a method in VASP, whose static constant erred by about 25% against measured oxides. That one was 1.6 to 1.8 times too high for five of nine films with much La or Zr, and only 0.4 to 0.6 of the four highest measured constants, those of Nb₂O₅, SrTa₂O₆, LaLuO₃ and a bismuth borate.", "electronic_dielectric_constant": 4.33, "static_dielectric_constant": 19.5, "mean_born_charges_e": {"Ba": 2.96, "Hf": 4.9, "O": -2.47, "Zr": 5.0}}, "run_times": ["r²SCAN+rVV10 relaxation, perturbation theory with a field and Allen–Feldman sums in our DFT code (100 atoms): 1,006 s on 16 vCPUs (AMD EPYC)."]}